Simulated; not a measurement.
{"formula": "Nb2MoRh", "space_group": "P4/mmm", "property": "optical response and colour of a metal", "method": {"name": "r²SCAN", "program": "dft", "known_error": "In our tests on 21 metals, its reflectance near 633 nm missed the measured one by 4 percentage points in the median, but by 19 to 28 in copper, TiN and AuAl₂, and in an earlier test by 38 in VN."}, "notes": ["The spectrum is that of independent particles, without local fields or spin–orbit coupling. The free electrons' damping isn't calculated, but taken as 0.1 eV. The transitions between bands are smeared by 0.1 eV, and their lifetimes, which would smooth peaks and dips, are left out.", "A reflectance is a flat surface's at normal incidence, and the colour is that of its mirror reflection in daylight. They and ε are means over polarisations. The film is free-standing and has that mean ε, and the sunlight is AM1.5G. The sphere is far smaller than the wavelength, and a value for a range is a mean over photon energy.", "The lowest plasmon is taken as the first energy at which ε₁ rises through zero with an ε₂ under 2, or under 5 if that zero is sharp. The strongest peak of energy loss can lie far higher. Over 8 eV ε₁ often grazes zero, so the plasmon can be many eV wide, and another zero could have counted. Its energy hasn't been tested against measurement."], "structure": {"cell": {"a": 3.217, "c": 6.308}, "sites": [["Nb", "2g", 0, 0, 0.2444], ["Mo", "1c", 0.5, 0.5, 0], ["Rh", "1d", 0.5, 0.5, 0.5]], "relaxed_in": "r²SCAN", "starting_structure": "a calculated one from the Alexandria database"}, "values": {"unscreened_plasma_energy_of_free_electrons_eV": 5.12, "least_unscreened_plasma_energy_over_polarisations_eV": 5.07, "polarisation_of_plasmon_and_onset": "none, as they are those of the mean ε", "lowest_plasmon_eV": 11.35, "interband_onset_eV": null, "reflectance_percent": {"450 nm": 60, "550 nm": 67, "633 nm": 69, "650 nm": 68}, "permittivity_at_633_nm": {"ε1": -6.8, "ε2": 49}, "interband_ε2": {"0.5 eV": 63, "0.75 eV": 52, "1 eV": 45, "1.25 eV": 44, "1.5 eV": 43, "2 eV": 46, "3 eV": 21, "5 eV": 16}, "plasmonic_quality_−ε1/ε2_at_633_nm": 0.14, "colour_CIELAB": {"L*": 85, "a*": 0, "b*": 6, "C*": 6}, "sunlight_absorbed_by_an_opaque_piece_percent": 35, "daylight_through_a_10_nm_film_percent": 11, "width_of_hyperbolic_range_eV": 0.0, "absorption_of_a_small_sphere_in_water_um2_per_um3": {"400 to 700 nm": 9.3, "700 to 1350 nm": 2.9}, "mean_interband_ε2_from_800_to_2500_nm": 47}, "ground_state": {"method": "r²SCAN", "program": "dft", "energy_above_hull_meV_per_atom": 25, "magnetic_order": "none"}, "notes_on_the_results": {"notes": ["The mean ε₁ first rises through zero at 0.90 eV, but with an ε₂ of 49 that is too damped to count as a plasmon. The lowest zero that is sharp, or has little loss, is the plasmon at 11.35 eV.", "Up to 8 eV, the mean ε₂ of the transitions between bands has a local peak of 52 at 1.8 eV. It is already over 1 at 0.3 eV, the lowest energy that is looked at, so no onset is given. A clear window, in which it stays under 1 just above the plasmon, is looked for only where the plasmon lies under 5 eV.", "The absorption of a small sphere of it in water has no strong, clear peak between 0.5 and 5 eV, but rises to 32 μm² per μm³ by 5 eV. The sphere's plasmon needs ε₁ near −3.5 and a small ε₂.", "From 2.96 eV to 3.73 eV, ε₁ is negative for one polarisation and positive for another, and that is the widest of several such stretches. But to count as hyperbolic it has to be larger in size than ε₂ in both, and no such range is 0.05 eV wide. Within that stretch it comes nearest at 3.32 eV, where ε is −1.6 + 19i across c and 1.7 + 21i along c."]}, "run_times": {"this_property": ["r²SCAN single point with independent-particle optics (4 atoms, 968 k-points, 484-point k-mesh for the optics, 71 bands, k·p interpolation between the k-points): 34 s on 4 vCPUs (AMD EPYC)."]}}